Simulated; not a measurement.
{"formula": "Sr2FeSnO6", "space_group": "P4/mmm", "property": "band gap", "method": {"name": "HSE06, without phonons or spin–orbit coupling", "program": "dft", "known_error": "In our tests HSE06 and r²SCAN disagreed on which magnets are half-metals, as on Co₂MnSi and Co₂FeSi, and we have no test of one spin's gap against measurement."}, "notes": ["HSE06 exaggerates a metal's splitting of the spins, and can make a half-metal of one that really has no such gap, or no moments.", "The calculation keeps the crystal's symmetry, so it could miss a gap that needs orbitals or charges to order, or atoms to pair.", "The remaining notes are on the crystal's structure and ground state.", "r²SCAN+U can choose the wrong magnetic order, or give one to a crystal that really has none."], "caution": "The crystal's structure or ground state is in some doubt; see the notes after the results.", "values": {"band_gap_eV": 0.0, "gap_of_one_spin_eV": 2.19, "sizes_of_the_largest_moments_within_atomic_spheres_μB": {"Fe": 3.5}}, "structure": {"cell": {"a": 3.98, "c": 7.866}, "sites": [["Sr", "2g", 0, 0, 0.2345], ["Fe", "1c", 0.5, 0.5, 0], ["Sn", "1d", 0.5, 0.5, 0.5], ["O", "2e", 0, 0.5, 0.5], ["O", "2f", 0, 0.5, 0], ["O", "2h", 0.5, 0.5, 0.2382]], "relaxed_in": "r²SCAN+U (U = 2.5 eV on Fe)", "starting_structure": "a calculated one from the Materials Project"}, "ground_state": {"method": "r²SCAN+U", "program": "dft", "energy_above_hull_meV_per_atom": 42, "band_gap_eV": 0.0, "band_gap_with_spin_orbit_eV": 0.0, "magnetic_order": "ferromagnetic", "kind_of_order_is_decided_in_this_method": false}, "notes_on_the_results": {"notes": ["It is a half-metal in HSE06: the minority spin has a gap of 2.19 eV, with the Fermi level about 1.0 eV above the gap's lower edge.", "In r²SCAN+U it is a half-metal too.", "The remaining notes are on the crystal's structure and ground state.", "The magnetic order is undecided, since the lowest states are too close to rank with confidence.", "The Fe ions lie on a symmetry axis and, by a rough count from the net moment, may have their d level partly filled, and no run started from a Jahn–Teller distortion that alternates from ion to ion. So r²SCAN+U could have missed a gap that needs such a distortion, or an order of the orbitals or charges.", "The crystal comes out as a metal with its U, which suits insulators: a U favours moments, and an order of charges or orbitals that would open a gap can be missed."]}, "run_times": {"this_property": ["HSE06 single point with band energies, 2 runs (10 atoms, 128 k-points, bands at 2 k-points, spin-polarised): 24 to 47 s each on 16 vCPUs.", "PBEsol+U single point, 2 runs (10 atoms, 18 k-points, spin-polarised): 7 to 11 s each on 4 vCPUs (Intel Xeon).", "PBEsol+U search for the lowest filling of the orbitals (10 atoms, 18 k-points, spin-polarised, light settings): 30 s on 4 vCPUs (Intel Xeon).", "Together these used 22 vCPU-minutes."]}}